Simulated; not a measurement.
{"formula": "PmRhH6", "space_group": "R-3m", "property": "relaxed structure and formation energy", "method": {"name": "r²SCAN", "program": "our DFT code", "known_error": "On compounds of trivalent lanthanides with 4f in the core in our tests, it missed measured volumes by 1.5% and five formation enthalpies by 0.1 eV per atom on average. Its competing phases and elements may have used any of our builds. Put on one zero, their energies agreed within 0.13 meV per atom in nine of ten, but about one magnetic run in fifty ended in another state."}, "notes": ["A learned potential took the relaxation's first steps, and DFT finished it. No distortion of lower symmetry was looked for, except any that an order of spins or orbitals brings, so the crystal may be unstable against one.", "The hull is built from a list of measured and predicted phases of these elements, in the same method. Most of those were relaxed by a learned potential and then loosely by DFT, which in a few left the potential's cell as it was.", "The density takes Pm's mass number as 145.", "The formation energy leaves out zero-point energy, which matters with so much hydrogen.", "The formation energy is relative to double hcp Pm, fcc Rh and H₂ molecules.", "Our list of phases has no other structure of this formula, so none was compared.", "Pm is calculated as trivalent, with its 4f electrons held in the core, so their moment and levels are left out. Its PAW file is pslibrary's, regenerated with an added f projector that was set by agreement with VASP.", "Holding 4f in the core leaves false steps in formation energy from one lanthanide to the next. The energy above the hull mostly cancels these steps. A frozen 4f shell overstates the lanthanides' contraction. In our r²SCAN tests against measured cells, insulators' volumes were typically 2% too large with Pr or Nd and 1 to 2% too small with Dy to Tm, against 0.5% too large with Y, La or Lu.", "Promethium has no stable isotope, so this crystal is radioactive.", "The gap in r²SCAN is typically 20 to 30% too narrow, by our tests."], "structure": {"cell": {"a": 4.534, "c": 11.725}, "sites": [["Pm", "3a", 0, 0, 0], ["Rh", "3b", 0, 0, 0.5], ["H", "18h", 0.1601, 0.8399, 0.2439]], "relaxed_in": "r²SCAN", "before_relaxation": {"source": "a calculated one from the Alexandria database", "space_group": "R-3m", "cell": {"a": 4.521, "c": 11.605}, "sites": [["Pm", "3a", 0, 0, 0], ["Rh", "3b", 0, 0, 0.5], ["H", "18h", 0.1565, 0.8435, 0.2445]]}}, "values": {"formation_energy_eV_per_atom": -0.485, "energy_above_hull_meV_per_atom": 0, "band_gap_eV": 1.68, "gap_is_direct": false, "least_direct_gap_eV": 2.6, "density_g_per_cm3": 6.06, "volume_Å3_per_atom": 8.7, "magnetic_order_without_4f_moments": "none", "dimensions_of_bonding": 3, "is_polar": false, "nearest_neighbours_Å": {"Rh–H": 1.63, "Pm–H": 2.5}, "neighbours": {"Pm": "12 H at 2.50 Å and 6 Rh at 3.27 Å", "Rh": "6 H at 1.63 Å and 6 Pm at 3.27 Å [RhH₆ octahedron]", "H": "1 Rh at 1.63 Å and 2 Pm at 2.50 Å"}, "lowest_mixture_of_other_formulas": [{"formula": "PmRhH5", "space_group": "Immm", "share_of_atoms": 0.875, "formation_energy_eV_per_atom": -0.536, "structure_is_from": "Alexandria"}, {"formula": "H2", "share_of_atoms": 0.125}], "energy_above_that_mixture_meV_per_atom": -16}, "notes_on_the_results": {"notes": ["Through its 12 H, Pm shares edges with 6 Pm and 6 Rh. Through its 6 H, Rh shares edges with 6 Pm.", "The relaxed crystal is itself among the listed phases, one from Alexandria.", "No moments survive from a start with parallel spins.", "The band gap is indirect, from Γ to the zone-boundary point k = (0, 0.5, 1). The least direct gap lies at Γ. Here k is in the reciprocal axes of the conventional cell."]}, "run_times": {"relaxation_and_ground_state": ["The learned potential PET-OMat, first guess at the structure, which DFT may not use (8 atoms): 11 s on 4 vCPUs (AMD EPYC).", "Our DFT code, r²SCAN single point, 2 runs (8 atoms): 4 s (5×5×5 k-mesh, spin-polarised) and 4 s (8×8×8 k-mesh) on 4 vCPUs (Intel Xeon).", "Our DFT code, r²SCAN relaxation (8 atoms, 5×5×5 k-mesh, 6 steps): 6 s on 4 vCPUs (Intel Xeon).", "Our DFT code, r²SCAN single point with band energies, 2 runs (8 atoms, 5×5×5 k-mesh): 6 s (bands at 30 k-points) and 7 s (bands at 101 k-points) on 4 vCPUs (Intel Xeon).", "Together these used 2.5 vCPU-minutes."]}}